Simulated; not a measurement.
{"step": "CH4* → CH3* + H*", "face": "Ru(10-15)", "about": "Part of a network of reactions for the thermal atomic layer deposition of Ru on itself. The slab was cut from the crystal at rev-vdW-DF2's lattice (a = 2.711, c = 4.276 Å), and is 7.2 Å thick, with its lowest 50% of atoms held. It has narrow (0001) terraces, between steps of both close-packed sorts. In rev-vdW-DF2's tests of this slab with Cl, CO and an adatom, a finer k-mesh than the energies' moved an energy of adsorption by up to 0.01 eV (0.6%), a wider cell (where the site was the same) by 0.01 eV (0.6%), and more held layers by 0.13 eV (7.0%), where the percentages are of those energies' mean size.", "method": "Plane-wave PAW DFT in our DFT code. rev-vdW-DF2 made the structures and vibrations, from starts that learned potentials proposed, and r²SCAN+rVV10, optB88-vdW and RPBE are single points on those structures. optB88-vdW is close kin to rev-vdW-DF2, so their agreement shows little, and RPBE has no dispersion, so it binds large fragments too weakly. A star marks what is adsorbed. Each fragment is alone in its cell on a clean face, where a film that grows is crowded and rough. Energies are electronic, with no zero-point energy unless they say so. The slab is Ru80, with its lowest 40 atoms held, in a cell of 1.35 nm² by 25 Å, with a dipole correction. Its k-mesh is 2×2 shifted for structures and 3×3 for energies, which are extrapolated from a Gaussian smearing of 0.2 eV. Each energy had a search for lower electronic states. rev-vdW-DF2's also tested for a magnet, and the other methods have spin only where it found one. Wavenumbers are with the slab held still, so by the reduced mass the stretch of a bond to one of its atoms is too low, by up to about half where that atom is much the lighter. Reactants and products are each at their lowest found, and apart, from runs that aren't among those timed here. Free molecules and solids were relaxed in rev-vdW-DF2 too, in cells and meshes of their own, and each method has one cutoff for them and the slab. Atoms count as bonded within 1.22 times the sum of their covalent radii plus 0.1 Å, and hollows of different stacking aren't told apart.", "search": "The learned potential PET-MAD began 18 scans and 40 guesses with the bonds half made, and refined the lowest, which it also tried at 24 other places. Another learned potential climbed from 32 copies of the lowest tops. DFT tried 4 of the lowest paths, and a lower one may exist. Moves between sites and conformers are taken to be faster than the step. One calculator jumped between all these structures, which is the likely cause of any warning on its trajectory's energy.", "known_errors": ["Against 15 barriers of small molecules on Ru, Rh, Ir and NiAl, derived from measurements (three are those of functionals that match molecular beams, one of them RPBE), the mean absolute error was 0.41 eV (46% of the mean size) in rev-vdW-DF2, 0.50 (55%) in r²SCAN+rVV10, 0.35 (39%) in optB88-vdW and 0.16 (18%) in RPBE. On average rev-vdW-DF2 put the 7 from the gas 0.56 eV (77%) too low, the 5 splittings on the surface 0.29 eV (31%) too low and the 3 recombinations 0.28 eV (22%) too high. In rev-vdW-DF2, 29 differences between them of over 0.2 eV (0.87 on average) were 58% off, and 86% had the right sign. So rev-vdW-DF2 missed our pass mark (0.2 eV and 25%, with differences under 50% off and 85% right in sign). RPBE met it. Trends between faces are barely tested. No measured case had a halogen, a precursor or a large ligand, or was on Mo or a silicide.", "A random 162 steps were searched again on PET-MAD alone, about three times as hard and from another seed. In rev-vdW-DF2 its top was over 0.1 eV lower (about 14% of a typical barrier) in 24, and that much higher in 11. Only 10 of the lower ones were converged saddles that lead to the products, and those were at most 0.5 eV lower.", "As a test of the program alone, VASP made r²SCAN+rVV10 single points on the same structures for 1099 steps of smaller fragments without spin. Its barriers differed from our DFT code's by a mean 0.004 eV (0.6% of their mean size), and by at most 0.03."], "outcome": "The top is a saddle that was converged on DFT's forces, with a negative curvature along its mode. DFT relaxations from its two sides gave the structures before and after it. Those could stop at 0.05 eV/Å, so either may be a shelf and no true minimum.", "top_above_the_reactants_eV": {"rev-vdW-DF2": 0.5, "r²SCAN+rVV10": 0.53, "optB88-vdW": 0.57, "RPBE": 0.66, "range": "0.16 eV, 28% of their mean size (0.07 eV without RPBE)"}, "top_above_the_free_molecule_eV": {"rev-vdW-DF2": 0.2, "r²SCAN+rVV10": 0.09, "optB88-vdW": 0.27, "RPBE": 0.75, "range": "0.66 eV, 202% of their mean size (0.18 eV without RPBE)", "signs": "agree"}, "reaction_energy_eV": {"rev-vdW-DF2": -0.51, "r²SCAN+rVV10": -0.58, "optB88-vdW": -0.44, "RPBE": -0.36, "range": "0.22 eV, 47% of their mean size (0.14 eV without RPBE)", "signs": "agree"}, "rates": {"about": "By transition-state theory, at kT/h over the highest in free energy of the top and the two sides, with no tunnelling, diffusion or count of equivalent paths. Where two fragments meet, a constant is per site, and is to be multiplied by both coverages. The adsorbate's atoms vibrate harmonically on a rigid slab, with imaginary modes and those under 50 cm⁻¹ raised to that, which understates the entropy of what is loosely bound.", "°C": [200, 300, 400], "forward": {"rev-vdW-DF2_zero_point_change_to_the_top_eV": -0.14, "rev-vdW-DF2_prefactor_over_the_top_at_300_°C_per_s": "6.2e+11", "log10_rate_constant_per_s": {"rev-vdW-DF2": [7.9, 8.6, 9.1], "r²SCAN+rVV10": [7.6, 8.4, 8.9], "optB88-vdW": [7.2, 8.0, 8.6], "RPBE": [6.3, 7.3, 8.0], "range": [1.6, 1.3, 1.1], "range_without_RPBE": [0.7, 0.6, 0.5]}}, "backward": {"rev-vdW-DF2_zero_point_change_to_the_top_eV": 0.0, "rev-vdW-DF2_prefactor_over_the_top_at_300_°C_per_s": "1.5e+13", "log10_rate_constant_per_s": {"rev-vdW-DF2": [2.4, 4.3, 5.7], "r²SCAN+rVV10": [1.4, 3.5, 5.0], "optB88-vdW": [2.4, 4.3, 5.6], "RPBE": [2.3, 4.3, 5.6], "range": [1.0, 0.8, 0.7], "range_without_RPBE": [1.0, 0.8, 0.7]}}, "from_the_gas": {"about": "Of an ideal gas that is trapped at every collision, and then either leaves or takes this step, on 15 sites a nm².", "collisions_per_site_and_s_at_10_Pa": [20000.0, 18000.0, 17000.0], "log10_chance_per_collision": {"rev-vdW-DF2": [-2.9, -2.7, -2.4], "r²SCAN+rVV10": [-1.8, -1.7, -1.6], "optB88-vdW": [-3.6, -3.2, -2.9], "RPBE": [-8.8, -7.5, -6.5], "range": [7.0, 5.8, 4.9], "range_without_RPBE": [1.8, 1.5, 1.3]}}}, "in_rev-vdW-DF2": {"apart": {"CH4*": "no bond to the slab", "CH3*": "C to 2 Ru; H to 1 Ru", "H*": "H to 2 Ru"}, "along_the_path": {"before": {"eV_against_the_top_on_the_structures_mesh": -0.5, "parting_C1–H4_Å": 1.11, "bonded": "no bond to the slab"}, "top": {"eV_against_the_top_on_the_structures_mesh": 0.0, "parting_C1–H4_Å": 1.51, "bonded": "C to 1 Ru; H to 2 Ru"}, "after": {"eV_against_the_top_on_the_structures_mesh": -0.39, "parting_C1–H4_Å": 2.5, "bonded": "C to 1 Ru; H to 2 Ru"}}, "at_the_top": {"bonds_to_the_slab_Å": {"C1–Ru(s)": [2.19], "H4–Ru(s)": [1.76, 1.98]}, "own_bonds_Å": {"C1–H2": 1.1, "C1–H3": 1.11, "C1–H5": 1.1}, "bader_charge_e": -0.13, "bader_charges_e": {"C1": -0.23, "H2": 0.04, "H3": 0.04, "H4": -0.02, "H5": 0.04}, "work_function_eV": {"clean": 4.87, "with_it": 4.66}, "d_band_centre_of_the_bonded_atoms_when_clean_eV": -1.42, "largest_move_of_a_slab_atom_Å": 0.09, "wavenumbers_cm-1": "874i 84 132 173 359 376 774 841 1155 1351 1396 1451 2863 2994 3041", "structure_Å": "C1 0.00 0.00 1.79; H2 -0.65 0.83 2.08; H3 0.99 0.11 2.28; H4 -0.55 -0.06 0.38; H5 -0.45 -0.96 2.08; Ru(s) 1.14 0.12 -0.07; Ru(s) -1.17 -0.13 -1.50"}}, "notes": ["No barrier was sought between the gas and its adsorbed state."], "run_times": ["a search for a fragment's poses with the learned potential PET-MAD (85 atoms): 145 s on 16 vCPUs (AMD EPYC).", "a search for a step's saddles with the learned potential PET-MAD (85 atoms): 875 s on 16 vCPUs (AMD EPYC).", "rev-vdW-DF2 search for a saddle and its ends in our DFT code, with the learned potential PET-MAD choosing the steps, 2 runs (85 atoms): 807 to 933 s each on 16 vCPUs (AMD EPYC).", "rev-vdW-DF2 relaxation of a slab in our DFT code (80 atoms): 45 s on 16 vCPUs (AMD EPYC).", "rev-vdW-DF2 single point on a slab in our DFT code, with a search for lower electronic states, 3 runs (80 to 85 atoms): 31 to 448 s each on 16 vCPUs (AMD EPYC).", "r²SCAN+rVV10 single point on a slab in our DFT code, with a search for lower electronic states, 2 runs (80 to 85 atoms): 170 to 229 s each on 16 vCPUs (AMD EPYC).", "optB88-vdW single point on a slab in our DFT code, with a search for lower electronic states, 2 runs (80 to 85 atoms): 45 to 68 s each on 16 vCPUs (AMD EPYC).", "RPBE single point on a slab in our DFT code, with a search for lower electronic states, 2 runs (80 to 85 atoms): 39 to 105 s each on 16 vCPUs (AMD EPYC, Intel Xeon).", "searches for saddles and their ends with a learned potential, and not DFT (85 atoms): 22 s on one shared H100.", "rev-vdW-DF2 force constants of an adsorbate by finite differences in our DFT code (85 atoms): 983 s on 16 vCPUs (AMD EPYC)."]}